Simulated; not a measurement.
{"formula": "MgIn6WO12", "space_group": "P-1", "property": "electric field gradients and quadrupole couplings", "method": {"name": "r²SCAN+U (U = 3 eV on W)", "program": "dft", "known_error": "In our tests on 74 crystals, none a known magnet or with a U, 83 quadrupole couplings lay typically 10% from the measured ones, but small ones can be far off, and in four salts with nearly degenerate d orbitals Fe's Mössbauer splittings were mostly 1.6 to 3 times too large."}, "notes": ["The gradients are for atoms at rest. Vzz is the tensor's principal value of largest size. A coupling is the size of eQVzz/h, for the isotope's tabulated quadrupole moment Q (Stone, IAEA, INDC(NDS)-0833, 2021). A site's number counts its element's sites in the structure's order.", "Spin–orbit coupling is left out, which can move the gradients at and beside In and W. In our tests it moved some heavy elements' by next to nothing, and Bi's in Bi₂Se₃ by over half.", "We haven't compared a gradient at W with measurement, so the known error doesn't cover it.", "The gradients are those of the magnetic state, whose order, uneven filling of the orbitals or slight distortion can give a site a gradient or an asymmetry that the structure's symmetry forbids. Where it makes a site's atoms differ, the largest is given. An NQR line leaves out the hyperfine field of that order, which would split it.", "The remaining notes are on the crystal's structure and ground state.", "The crystal's structure is within 0.1 Å of space group R-3.", "The gap in r²SCAN+U may be too narrow, but a U on Mo or W can also open a gap in a crystal that is really a metal.", "The magnetic orders were compared without spin–orbit coupling, which is strong on W, and can change which is lowest.", "r²SCAN+U can choose the wrong magnetic order, or give one to a crystal that really has none.", "With a U, an order of the d orbitals can distort a crystal far more than it really does."], "caution": "Some of these results are doubtful; see the notes after them.", "structure": {"cell": {"a": 6.303, "b": 6.316, "c": 6.351, "alpha": 92.33, "beta": 91.85, "gamma": 91.74}, "sites": [["Mg", "1a", 0, 0, 0], ["In", "2i", 0.0569, 0.7613, 0.574], ["In", "2i", 0.2414, 0.4252, 0.9444], ["In", "2i", 0.4253, 0.9418, 0.2377], ["W", "1h", 0.5, 0.5, 0.5], ["O", "2i", 0.0433, 0.6879, 0.8964], ["O", "2i", 0.0967, 0.9524, 0.3101], ["O", "2i", 0.1993, 0.4241, 0.5811], ["O", "2i", 0.3079, 0.0959, 0.9568], ["O", "2i", 0.424, 0.8046, 0.5679], ["O", "2i", 0.4302, 0.5866, 0.1918]], "relaxed_in": "r²SCAN+U (U = 3 eV on W)", "starting_structure": "a calculated one from the Materials Project"}, "values": {"sites": {"Mg": {"Vzz_1e21_V_per_m2": -0.56, "asymmetry": 0.43, "isotope": "25Mg", "quadrupole_coupling_size_MHz": 2.67, "highest_NQR_line_MHz": 0.776}, "In1": {"Vzz_1e21_V_per_m2": -11.5, "asymmetry": 0.31, "Vzz_axis": "towards a neighbouring O", "isotope": "115In", "quadrupole_coupling_size_MHz": 216, "highest_NQR_line_MHz": 35.6}, "In2": {"Vzz_1e21_V_per_m2": -9.44, "asymmetry": 0.36, "Vzz_axis": "towards a neighbouring O", "isotope": "115In", "quadrupole_coupling_size_MHz": 176, "highest_NQR_line_MHz": 29.1}, "In3": {"Vzz_1e21_V_per_m2": -9.02, "asymmetry": 0.13, "Vzz_axis": "towards a neighbouring O", "isotope": "115In", "quadrupole_coupling_size_MHz": 168, "highest_NQR_line_MHz": 28.0}, "W": {"Vzz_1e21_V_per_m2": -20.0, "asymmetry": 0.96}, "O1": {"Vzz_1e21_V_per_m2": -4.78, "asymmetry": 0.47, "isotope": "17O", "quadrupole_coupling_size_MHz": 2.96, "highest_NQR_line_MHz": 0.853}, "O2": {"Vzz_1e21_V_per_m2": -4.55, "asymmetry": 0.11, "isotope": "17O", "quadrupole_coupling_size_MHz": 2.81, "highest_NQR_line_MHz": 0.842}, "O3": {"Vzz_1e21_V_per_m2": 2.44, "asymmetry": 0.06, "isotope": "17O", "quadrupole_coupling_size_MHz": 1.51, "highest_NQR_line_MHz": 0.453}, "O4": {"Vzz_1e21_V_per_m2": -4.43, "asymmetry": 0.32, "isotope": "17O", "quadrupole_coupling_size_MHz": 2.74, "highest_NQR_line_MHz": 0.808}, "O5": {"Vzz_1e21_V_per_m2": -2.63, "asymmetry": 0.79, "isotope": "17O", "quadrupole_coupling_size_MHz": 1.63, "highest_NQR_line_MHz": 0.446}, "O6": {"Vzz_1e21_V_per_m2": 2.33, "asymmetry": 0.96, "isotope": "17O", "quadrupole_coupling_size_MHz": 1.44, "highest_NQR_line_MHz": 0.385}}}, "ground_state": {"method": "r²SCAN+U", "program": "dft", "energy_above_hull_meV_per_atom": 57, "magnetic_order": "antiferromagnetic"}, "notes_on_the_results": {"notes": ["By Löwdin's projections, In1's p orbital along the axis of Vzz holds 0.40 electrons, and the two across it 0.38 each on average; In2's p orbital along the axis of Vzz holds 0.40 electrons, and the two across it 0.38 each on average; In3's p orbital along the axis of Vzz holds 0.40 electrons, and the two across it 0.39 each on average. These counts move charge from anions to cations, so they compare only between sites with like neighbours, and to about 0.03 electron. In our tests an imbalance of under 0.2 electron followed the gradient poorly.", "Where the asymmetry is near 1, Vzz's sign and axis say little.", "The remaining notes are on the crystal's structure and ground state.", "The crystal's relaxation began in space group R-3 with 20 atoms in the primitive cell, and didn't keep that symmetry.", "Learned potentials relaxed some other structures of this formula and put them higher, and DFT didn't calculate them, so one may still be lower.", "The lowest calculated mixture of competing phases rests on the fitted energy of W, with which that metal's compounds are usually off by 0.1 eV for each of its atoms, and seldom by over 0.3. Alloys and other metal-rich compounds of W are left out in r²SCAN+U, and one of them might lower the mixture.", "The electrons with a U may settle in several states, and this is the lowest that a search found in this cell."]}, "run_times": {"this_property": ["r²SCAN+U single point with electric field gradients (40 atoms, 90 k-points, spin-polarised): 69 s on 16 vCPUs (AMD EPYC).", "r²SCAN+U single point (40 atoms, 90 k-points, spin-polarised): 1.8 min on 16 vCPUs (AMD EPYC).", "Together these used 47 vCPU-minutes."]}}